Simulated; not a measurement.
{"material": "amorphous SiO₂/largely crystalline HfO₂ with an oxide layer of 50% Al and 50% B", "family": "dipole layers between amorphous silica and largely crystalline hafnia", "design": {"dopant": "Al", "codopant": "B", "share": 50}, "added_cations_1e14_per_cm2": {"Al": 3.63, "B": 3.63}, "method": "Learned potentials made this structure. NEP89 quenched the two films, and PET-MAD relaxed them, and then, with every mass set to 25 u, melted the middle of the stack at 5000 K, held it at 3200 K for 4.5 ps, cooled it to 1400 K in 9 ps and then to 100 K, and relaxed it. r²SCAN at 500 eV (PAW, Γ point, dipole correction) then relaxed it for up to 12 steps, towards 0.12 eV/Å. Atoms tagged 0 stayed where the potentials put them, and those tagged 2 moved as one body. The undoped stacks' and crystalline oxides' values were calculated beforehand in the DFT code, with the same PAW files. A threshold shift is the vacuum step of a blank, which is the same stack with a layer of HfO₂, less this stack's.", "check_against_measurements": "This method missed its check: for six elements, differences between mean shifts were 0.32 V off, where 0.25 was allowed and predicting no change gives 0.44. That supports a large change's direction, and not its size. The other quantities are unchecked. Measured with Al alone, in other stacks: +40 mV for each 10¹⁴/cm² (Suarez-Segovia et al., IEEE Electron Device Letters), and +0.12 V for 0.56 nm of its oxide (Zheng et al., IEEE Transactions on Electron Devices, 2022). No measured shift was compared for B.", "limits": "There is no silicon channel, gate metal or fixed charge, and the layer was put at the interface by hand. The potentials have no explicit long-range electrostatics. PET-MAD's energies favour large dipoles more than r²SCAN's do, so it probably exaggerates differences between layers. The slab's free faces can set its gap. The melt's height is fixed by an assumed volume for each oxide, which the added thickness mostly repeats.", "note": "This is one small glass. Its step scatters from glass to glass by 0.6 to 1.2 V, depending on the layer, so only the mean of many is a prediction. A state's shares are as the DFT code divides it among the atoms, and another division would give other shares.", "zero_of_the_shifts": "The blank only adds HfO₂ to HfO₂, which should shift nothing, yet its vacuum step lies 0.26 ± 0.05 V from that of the stack with no layer, for an unknown cause. So the zero of these shifts is unsure by about that much, and those from the blank were mostly more negative than the measured ones.", "threshold_shift_of_all_cells_V": {"mean": 0.003, "standard_error": 0.094, "cells": 128, "mean_from_the_stack_with_no_layer": 0.268}, "r2SCAN": {"vacuum_step_hafnia_less_silica_eV": -1.558, "slab_gap_eV": 4.435, "highest_filled_state_shares": {"O": 0.95, "Si": 0.0, "Hf": 0.03, "Al": 0.01, "B": 0.01}, "lowest_empty_state_shares": {"O": 0.39, "Si": 0.0, "Hf": 0.6, "Al": 0.0, "B": 0.0}, "threshold_shift_V": 0.559, "largest_force_left_eV_per_angstrom": 0.106, "dopants": {"Al": {"effective_coordination_number": 4.38, "oxygen_bond_angstrom": 1.796, "share_of_its_oxygens_on_Si": 0.12, "share_of_its_oxygens_on_Hf": 0.75}, "B": {"effective_coordination_number": 2.94, "oxygen_bond_angstrom": 1.366, "share_of_its_oxygens_on_Si": 0.33, "share_of_its_oxygens_on_Hf": 0.5}}, "Si_O_Si_bridges": 43, "oxygens_on_one_Si": 10, "O_O_bonds": 0}, "structure_from_the_learned_potentials": {"cell_angstrom": [10.5, 10.5, 29.0], "elements": "O O Si Si Si Si O Si O O O Si O O O O O O O O Si Si Si Si O O O O O O O Si O O O O O O Si O Si O O O Si Si Si Si O O Si Si Si O O O Si O O O O O O Si Si Si O O O O O O Hf O O O Hf O Hf O O Hf Hf O Hf O O O O Hf O Hf Hf O O O O O O O O O O O O O O O O Hf O O Hf Hf O Hf O O O O Hf Hf Hf O Hf Hf Hf Hf O O O O O O Hf O O O O Hf Hf O O Hf Al O Al O B B O O Al O O B B Al O O O O O O", "tags": "01000011111001110101001001000010001001101101101111101111101100010011000011211122222122212221112211222121211111121222211212121221121122211211212111111111111111111111", "positions_angstrom": [[1.488, 1.186, 7.155], [3.326, 1.392, 9.946], [5.208, 3.607, 6.499], [2.001, 6.512, 8.72], [0.108, 1.765, 7.849], [2.524, 10.424, 6.929], [0.59, 4.648, 11.909], [7.309, 0.867, 12.395], [5.222, 5.917, 17.064], [7.474, 0.427, 17.892], [5.683, 8.996, 12.838], [10.142, 4.735, 8.149], [2.964, 9.984, 8.448], [9.895, 8.972, 10.176], [4.641, 9.734, 10.562], [9.51, 2.066, 16.008], [0.076, 7.246, 5.355], [5.666, 0.926, 12.309], [6.92, 10.474, 6.367], [7.665, 7.636, 13.28], [5.449, 0.636, 6.701], [6.545, 5.991, 6.64], [3.706, 5.838, 16.49], [3.738, 6.014, 6.364], [5.057, 3.62, 8.115], [6.734, 3.867, 10.083], [7.717, 6.801, 5.884], [5.443, 2.107, 6.022], [2.614, 6.814, 5.531], [1.752, 9.341, 5.997], [1.811, 7.307, 10.124], [5.653, 4.68, 9.178], [9.348, 0.839, 7.34], [1.266, 7.563, 7.723], [3.287, 10.16, 12.85], [9.539, 5.99, 7.328], [3.376, 6.123, 7.949], [5.344, 6.649, 12.1], [9.726, 5.138, 11.134], [9.103, 8.836, 6.47], [6.524, 7.754, 12.161], [0.568, 1.796, 9.416], [10.342, 3.314, 7.369], [7.941, 0.008, 11.149], [7.101, 3.81, 11.669], [9.23, 7.217, 6.284], [4.735, 10.112, 12.159], [1.656, 10.142, 12.7], [4.504, 5.204, 10.164], [9.41, 4.557, 9.618], [1.833, 1.796, 10.469], [4.172, 0.146, 9.326], [4.575, 5.255, 11.792], [8.345, 4.838, 11.945], [9.952, 6.732, 11.171], [1.138, 8.722, 12.116], [0.468, 7.943, 10.876], [7.96, 9.428, 8.564], [1.312, 0.833, 11.656], [7.254, 8.068, 10.728], [6.523, 4.466, 6.073], [3.907, 4.44, 5.936], [3.986, 0.092, 6.181], [8.268, 9.24, 10.162], [1.427, 7.761, 6.107], [8.323, 10.082, 7.138], [5.657, 4.166, 12.377], [3.001, 5.109, 12.244], [5.176, 6.732, 6.173], [1.083, 5.178, 8.76], [6.45, 5.825, 8.291], [5.37, 0.556, 8.32], [9.105, 9.625, 18.342], [9.929, 5.194, 16.226], [7.573, 4.212, 21.823], [7.293, 8.451, 18.606], [7.782, 6.724, 19.529], [0.81, 3.333, 17.813], [7.574, 7.993, 23.201], [0.578, 6.746, 21.62], [4.074, 4.218, 21.832], [5.824, 5.328, 22.106], [4.072, 7.996, 23.207], [4.103, 8.536, 18.28], [5.824, 0.084, 22.114], [0.574, 4.217, 21.832], [9.323, 1.447, 23.594], [6.127, 5.554, 19.885], [2.323, 1.452, 23.602], [4.073, 2.748, 23.226], [5.824, 1.449, 23.592], [2.744, 3.162, 16.952], [7.569, 1.68, 19.511], [9.066, 9.796, 16.156], [2.324, 9.144, 23.638], [2.324, 3.896, 23.645], [4.234, 0.502, 17.819], [1.705, 9.461, 16.986], [9.32, 3.892, 23.643], [0.576, 9.471, 21.822], [4.066, 1.499, 21.639], [1.452, 6.924, 18.295], [2.322, 6.702, 23.585], [3.109, 7.209, 16.008], [7.572, 1.494, 21.637], [9.06, 0.219, 20.013], [6.217, 2.359, 15.036], [9.371, 2.762, 19.342], [7.476, 2.911, 17.619], [9.409, 3.661, 17.317], [6.586, 4.6, 15.552], [4.062, 6.747, 21.621], [7.624, 8.819, 14.882], [0.576, 7.994, 23.206], [5.826, 9.14, 23.633], [2.324, 0.09, 22.119], [7.574, 9.467, 21.815], [9.425, 5.58, 19.982], [9.718, 7.961, 19.258], [4.072, 9.471, 21.822], [7.568, 1.242, 15.881], [0.573, 2.747, 23.226], [4.279, 1.476, 19.583], [9.325, 6.697, 23.574], [0.751, 1.902, 19.389], [9.324, 5.328, 22.106], [2.323, 5.334, 22.11], [6.052, 4.364, 18.232], [5.913, 0.28, 20.001], [5.827, 3.894, 23.644], [7.874, 0.31, 13.852], [6.293, 7.896, 16.108], [5.822, 6.7, 23.572], [0.575, 1.499, 21.639], [7.574, 2.745, 23.222], [1.857, 5.501, 19.986], [0.143, 0.573, 18.059], [9.322, 9.137, 23.632], [2.389, 0.195, 19.797], [0.511, 0.463, 15.93], [9.325, 0.084, 22.115], [8.439, 6.923, 15.615], [7.572, 6.741, 21.618], [5.746, 9.356, 17.587], [6.882, 6.214, 16.238], [4.928, 3.28, 16.819], [1.615, 7.743, 16.641], [3.122, 4.615, 15.617], [5.868, 3.459, 15.716], [9.728, 6.484, 15.834], [2.033, 1.686, 15.969], [2.74, 2.653, 19.015], [2.924, 9.82, 18.254], [5.78, 2.85, 19.575], [2.225, 3.253, 11.024], [2.246, 5.873, 18.766], [1.925, 4.36, 11.738], [0.339, 6.677, 19.816], [0.205, 7.403, 15.755], [3.136, 5.23, 17.993], [0.914, 10.369, 14.108], [6.292, 10.205, 15.773], [7.716, 2.411, 12.182], [7.696, 5.565, 17.809]]}, "structure_after_r2SCAN": {"cell_angstrom": [10.5, 10.5, 29.0], "elements": "O O Si Si Si Si O Si O O O Si O O O O O O O O Si Si Si Si O O O O O O O Si O O O O O O Si O Si O O O Si Si Si Si O O Si Si Si O O O Si O O O O O O Si Si Si O O O O O O Hf O O O Hf O Hf O O Hf Hf O Hf O O O O Hf O Hf Hf O O O O O O O O O O O O O O O O Hf O O Hf Hf O Hf O O O O Hf Hf Hf O Hf Hf Hf Hf O O O O O O Hf O O O O Hf Hf O O Hf Al O Al O B B O O Al O O B B Al O O O O O O", "tags": "01000011111001110101001001000010001001101101101111101111101100010011000011211122222122212221112211222121211111121222211212121221121122211211212111111111111111111111", "positions_angstrom": [[1.488, 1.186, 7.155], [3.354, 1.418, 9.917], [5.208, 3.607, 6.499], [2.001, 6.512, 8.72], [0.108, 1.765, 7.849], [2.524, 10.424, 6.929], [0.584, 4.621, 11.908], [7.339, 0.865, 12.328], [5.311, 5.909, 16.878], [7.583, 0.432, 17.745], [5.734, 8.976, 12.805], [10.142, 4.735, 8.149], [2.964, 9.984, 8.448], [9.904, 8.941, 10.157], [4.642, 9.722, 10.55], [9.602, 2.06, 15.863], [0.076, 7.246, 5.355], [5.696, 0.909, 12.277], [6.92, 10.474, 6.367], [7.698, 7.583, 13.203], [5.449, 0.636, 6.701], [6.545, 5.991, 6.64], [3.803, 5.83, 16.288], [3.738, 6.014, 6.364], [5.057, 3.62, 8.115], [6.743, 3.878, 10.072], [7.717, 6.801, 5.884], [5.443, 2.107, 6.022], [2.614, 6.814, 5.531], [1.752, 9.341, 5.997], [1.825, 7.297, 10.12], [5.653, 4.68, 9.178], [9.348, 0.839, 7.34], [1.266, 7.563, 7.723], [3.325, 10.115, 12.835], [9.539, 5.99, 7.328], [3.376, 6.123, 7.949], [5.338, 6.636, 12.083], [9.726, 5.123, 11.134], [9.103, 8.836, 6.47], [6.538, 7.719, 12.11], [0.58, 1.82, 9.41], [10.342, 3.314, 7.369], [7.952, -0.012, 11.098], [7.105, 3.813, 11.652], [9.23, 7.217, 6.284], [4.77, 10.091, 12.14], [1.701, 10.099, 12.635], [4.496, 5.19, 10.164], [9.411, 4.552, 9.617], [1.857, 1.795, 10.442], [4.172, 0.146, 9.326], [4.566, 5.237, 11.787], [8.342, 4.839, 11.947], [9.966, 6.712, 11.166], [1.163, 8.675, 12.099], [0.478, 7.917, 10.86], [7.96, 9.428, 8.564], [1.361, 0.768, 11.579], [7.257, 8.037, 10.677], [6.523, 4.466, 6.073], [3.907, 4.44, 5.936], [3.986, 0.092, 6.181], [8.28, 9.21, 10.138], [1.427, 7.761, 6.107], [8.323, 10.082, 7.138], [5.659, 4.152, 12.367], [2.995, 5.102, 12.244], [5.176, 6.732, 6.173], [1.083, 5.178, 8.76], [6.45, 5.825, 8.291], [5.37, 0.556, 8.32], [9.189, 9.614, 18.185], [10.022, 5.197, 16.048], [7.684, 4.191, 21.626], [7.39, 8.447, 18.463], [7.893, 6.71, 19.343], [0.918, 3.32, 17.616], [7.685, 7.972, 23.004], [0.689, 6.725, 21.423], [4.184, 4.197, 21.635], [5.935, 5.307, 21.909], [4.183, 7.975, 23.01], [4.184, 8.531, 18.136], [5.935, 0.063, 21.917], [0.684, 4.196, 21.635], [9.434, 1.426, 23.397], [6.232, 5.539, 19.702], [2.433, 1.431, 23.404], [4.184, 2.727, 23.028], [5.935, 1.428, 23.395], [2.858, 3.147, 16.744], [7.688, 1.694, 19.334], [9.152, 9.794, 16.028], [2.435, 9.123, 23.441], [2.434, 3.875, 23.448], [4.317, 0.494, 17.632], [1.798, 9.46, 16.823], [9.431, 3.871, 23.446], [0.687, 9.45, 21.625], [4.177, 1.478, 21.442], [1.541, 6.913, 18.089], [2.433, 6.68, 23.388], [3.208, 7.202, 15.806], [7.683, 1.473, 21.44], [9.161, 0.212, 19.838], [6.338, 2.36, 14.854], [9.489, 2.755, 19.16], [7.582, 2.919, 17.446], [9.517, 3.667, 17.146], [6.679, 4.609, 15.38], [4.172, 6.726, 21.424], [7.703, 8.824, 14.763], [0.686, 7.973, 23.009], [5.936, 9.119, 23.436], [2.434, 0.069, 21.922], [7.684, 9.446, 21.618], [9.538, 5.557, 19.778], [9.818, 7.95, 19.094], [4.183, 9.45, 21.625], [7.659, 1.242, 15.746], [0.684, 2.726, 23.029], [4.394, 1.467, 19.394], [9.436, 6.676, 23.377], [0.874, 1.905, 19.204], [9.434, 5.307, 21.909], [2.434, 5.313, 21.913], [6.14, 4.362, 18.047], [6.013, 0.257, 19.798], [5.938, 3.873, 23.447], [7.955, 0.305, 13.752], [6.383, 7.895, 15.988], [5.933, 6.679, 23.375], [0.686, 1.478, 21.442], [7.684, 2.724, 23.025], [1.959, 5.482, 19.781], [0.245, 0.562, 17.913], [9.433, 9.116, 23.434], [2.491, 0.196, 19.614], [0.589, 0.485, 15.805], [9.436, 0.063, 21.918], [8.542, 6.95, 15.504], [7.683, 6.72, 21.421], [5.832, 9.35, 17.458], [6.986, 6.216, 16.076], [5.035, 3.258, 16.631], [1.719, 7.754, 16.44], [3.233, 4.599, 15.412], [5.972, 3.459, 15.528], [9.832, 6.495, 15.672], [2.134, 1.673, 15.785], [2.869, 2.655, 18.813], [3.013, 9.815, 18.081], [5.889, 2.837, 19.39], [2.234, 3.228, 11.059], [2.334, 5.865, 18.56], [1.922, 4.345, 11.746], [0.442, 6.664, 19.619], [0.323, 7.396, 15.548], [3.225, 5.229, 17.783], [0.929, 10.346, 14.011], [6.373, 10.214, 15.656], [7.74, 2.404, 12.101], [7.789, 5.559, 17.636]]}, "run_times": ["melt and quench of 2 cells with the learned potential PET-MAD, 64 runs (164 atoms): 2,103 to 6,297 s each on 4 vCPUs (AMD EPYC, Intel Xeon).", "r²SCAN relaxation, 128 runs (164 atoms): 118 to 925 s each on 16 vCPUs (AMD EPYC, Intel Xeon).", "HSE06 single point, 4 runs (164 atoms): 369 to 558 s each on 16 vCPUs (AMD EPYC)."]}